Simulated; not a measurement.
{"formula": "Zr2CuAs3", "space_group": "P-4m2", "property": "optical response and colour of a metal", "method": {"name": "r²SCAN", "program": "dft", "known_error": "In our tests on 21 metals, its reflectance near 633 nm missed the measured one by 4 percentage points in the median, but by 19 to 28 in copper, TiN and AuAl₂, and in an earlier test by 38 in VN."}, "notes": ["The spectrum is that of independent particles, without local fields or spin–orbit coupling. The free electrons' damping isn't calculated, but taken as 0.1 eV. The transitions between bands are smeared by 0.1 eV, and their lifetimes, which would smooth peaks and dips, are left out.", "A reflectance is a flat surface's at normal incidence, and the colour is that of its mirror reflection in daylight. They and ε are means over polarisations. The film is free-standing and has that mean ε, and the sunlight is AM1.5G. The sphere is far smaller than the wavelength, and a value for a range is a mean over photon energy. The dip is the lowest clear local minimum from 390 to 750 nm, and its place is only rough.", "The lowest plasmon is taken as the first energy at which ε₁ rises through zero with an ε₂ under 2, or under 5 if that zero is sharp. The strongest peak of energy loss can lie far higher. Over 8 eV ε₁ often grazes zero, so the plasmon can be many eV wide, and another zero could have counted. Its energy hasn't been tested against measurement."], "values": {"unscreened_plasma_energy_of_free_electrons_eV": 4.04, "least_unscreened_plasma_energy_over_polarisations_eV": 2.11, "polarisation_of_plasmon_and_onset": "across c", "lowest_plasmon_eV": 18.36, "interband_onset_eV": null, "reflectance_percent": {"450 nm": 38, "550 nm": 48, "633 nm": 51, "650 nm": 52}, "permittivity_at_633_nm": {"ε1": 1.4, "ε2": 18}, "dip_in_reflectance": {"wavelength_nm": 450, "reflectance_percent": 38}, "interband_ε2": {"0.5 eV": 22, "0.75 eV": 26, "1 eV": 32, "1.25 eV": 23, "1.5 eV": 23, "2 eV": 18, "3 eV": 13, "5 eV": 13}, "colour_CIELAB": {"L*": 74, "a*": 1, "b*": 10, "C*": 10}, "sunlight_absorbed_by_an_opaque_piece_percent": 47, "daylight_through_a_10_nm_film_percent": 29, "width_of_hyperbolic_range_eV": 0.0, "absorption_of_a_small_sphere_in_water_um2_per_um3": {"400 to 700 nm": 14, "700 to 1350 nm": 5.4}, "mean_interband_ε2_from_800_to_2500_nm": 26}, "structure": {"cell": {"a": 3.704, "c": 8.074}, "sites": [["Zr", "2g", 0, 0.5, 0.274], ["Cu", "1a", 0, 0, 0], ["As", "1b", 0.5, 0.5, 0], ["As", "2g", 0, 0.5, 0.6308]], "relaxed_in": "r²SCAN", "starting_structure": "a calculated one from the Alexandria database"}, "ground_state": {"method": "r²SCAN", "program": "dft", "energy_above_hull_meV_per_atom": 111, "magnetic_order": "none"}, "notes_on_the_results": {"notes": ["The free electrons' plasma energy is 4.04 eV (4.7 across c and 2.1 along c). The plasmon is given for light polarised across c, where the crystal conducts best. That polarisation's ε₁ first rises through zero at 1.39 eV, but with an ε₂ of 19 that is too damped to count as a plasmon. The lowest zero that is sharp, or has little loss, is the plasmon at 18.36 eV.", "Up to 8 eV, the mean ε₂ of the transitions between bands has local peaks of 33 at 1.0 eV and 17 at 3.5 eV. For light polarised across c, the ε₂ of the transitions between bands is already over 1 at 0.3 eV, the lowest energy that is looked at, so no onset is given. A clear window, in which it stays under 1 just above the plasmon, is looked for only where the plasmon lies under 5 eV.", "Between 0.5 and 5 eV, a small sphere of it in water absorbs with its most prominent peak at 2.44 eV, where its cross-section for each volume is 18 μm² per μm³ and ε is 2.0 + 11i. By 5 eV that cross-section has risen further, to 42. The sphere's plasmon needs ε₁ near −3.5 and a small ε₂.", "From 3.42 eV to 4.73 eV, ε₁ is negative for one polarisation and positive for another, and that is the widest of several such stretches. But to count as hyperbolic it has to be larger in size than ε₂ in both, and no such range is 0.05 eV wide. Within that stretch it comes nearest at 3.99 eV, where ε is 3.7 + 15i across c and −3.4 + 14i along c."]}, "run_times": {"this_property": ["r²SCAN single point with independent-particle optics (6 atoms, 576 k-points, 88 bands, k·p interpolation between the k-points): 1.9 min on 4 vCPUs (Intel Xeon)."]}}